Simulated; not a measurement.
{"formula": "Sc2P", "space_group": "Pnma", "property": "magnetic moments under pressure", "method": {"name": "r²SCAN, from cells of slightly less and more volume with the shape and atoms relaxed, at 0 K", "program": "dft", "known_error": "In our tests of r²SCAN on three strongly magnetic metals, the net moment's fall with pressure was within 12% of the measured one in two of them, but three times too small in YFe₂, and in 29 crystals whose d ln m/d ln V was 1 or more, another meta-GGA found no magnetic order in half, and typically differed by a factor of two in the rest."}, "caution": "The crystal's structure or ground state is in some doubt; see the notes after the results.", "structure": {"cell": {"a": 7.03, "b": 3.846, "c": 8.276}, "sites": [["Sc", "4c", 0.0374, 0.25, 0.1616], ["Sc", "4c", 0.1338, 0.25, 0.5642], ["P", "4c", 0.2491, 0.25, 0.866]], "relaxed_in": "r²SCAN", "starting_structure": "a calculated one from the Open Quantum Materials Database"}, "values": {"log_moment_slope_with_log_volume": -1.07, "hydrostatic_bulk_modulus_GPa": 98.9}, "ground_state": {"method": "r²SCAN", "program": "dft", "energy_above_hull_meV_per_atom": 56, "magnetic_order": "ferromagnetic", "kind_of_order_is_decided_in_this_method": false}, "notes_on_the_results": {"notes": ["With 2% less and more volume (steps of 0.02 in ln V), and the shape and atoms relaxed, in the same magnetic order, the pressure changes by +2.06 and −1.90 GPa, which is a bulk modulus of 98.9 GPa. Each 1% of volume changes a by 0.41%, b by 0.33% and c by 0.25%.", "The integral of the spin density's size, which is 0.14 μB per atom, changes by +2.46% when squeezed and by −1.83% when stretched, so d ln m/d ln V is −1.07. The net moment changes by +0.011 and −0.009 μB per formula unit.", "The remaining notes are on the crystal's structure and ground state.", "Another structure of this formula, one built by analogy with a form of Sc₂Sb, in space group P4/nmm, lies 21 meV per atom below the crystal.", "The magnetic order is undecided, since the lowest states are too close to rank with confidence. DFT often gives a metal weak moments that the real one lacks, so this one's may not be real."]}, "run_times": {"this_property": ["r²SCAN relaxation in a fixed cell, 8 runs (12 atoms, 396 k-points, spin-polarised): from 42 s to 83 s (both of those: 3 steps) on 16 vCPUs, summing to 8.2 min."]}}